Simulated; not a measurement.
{"formula": "Ti3Pd4Sb4", "space_group": "I-42m", "property": "band gap", "method": {"name": "HSE06, without phonons or spin–orbit coupling, but for the values that name the coupling", "program": "dft", "known_error": "In our tests on nine compounds of Pd, Pt or Ir without moments, none an oxide, fluoride or chloride, HSE06 missed the measured gap by 0.3 eV on average, either way."}, "notes": ["The change that spin–orbit coupling makes to the gap is from HSE06 made self-consistent with it.", "Coordinates of k are in the reciprocal axes of the conventional cell."], "structure": {"cell": {"a": 6.179, "c": 12.173}, "sites": [["Ti", "2a", 0, 0, 0], ["Ti", "4d", 0, 0.5, 0.25], ["Pd", "8i", 0.2358, 0.2358, 0.1293], ["Sb", "4c", 0, 0.5, 0], ["Sb", "4e", 0, 0, 0.2635]], "relaxed_in": "r²SCAN", "starting_structure": "a calculated one from the Open Quantum Materials Database"}, "values": {"band_gap_eV": 0.96, "gap_type": "indirect", "valence_top_at": "zone-boundary point k = (0.5, 0.5, 0)", "conduction_bottom_at": "zone-boundary point k = (0, 0, 1)", "least_direct_gap_eV": 1.23, "least_direct_gap_at": "Γ", "band_gap_with_spin_orbit_eV": 0.94, "least_direct_gap_with_spin_orbit_eV": 1.2}, "ground_state": {"method": "r²SCAN", "program": "dft", "energy_above_hull_meV_per_atom": 0, "band_gap_eV": 0.75, "band_gap_with_spin_orbit_eV": 0.72, "magnetic_order": "none"}, "run_times": {"this_property": ["HSE06 single point with band energies (11 atoms, 75 k-points, bands at 7 k-points): 74 s on 16 vCPUs (AMD EPYC).", "HSE06 single point (11 atoms, 16 k-points): 14 s on 16 vCPUs (AMD EPYC).", "HSE06+SOC single point (11 atoms, 16 k-points): 73 s on 16 vCPUs (AMD EPYC).", "Together these used 43 vCPU-minutes."]}}